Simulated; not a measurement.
{"formula": "MnFe", "space_group": "P-3m1", "property": "magnetic ground state among collinear orders", "method": {"name": "r²SCAN", "program": "dft", "known_error": "On metals of V to Ni other than oxides and halides in our tests, it told rightly whether a magnet has a net moment or is an antiferromagnet in 82 of 96, made strong magnets' net moments 14% too large on average, and gave moments to 13 of 22 that have no magnetic order. Its competing phases and elements may have used any of our builds. Put on one zero, their energies agreed within 0.13 meV per atom in nine of ten, but about one magnetic run in fifty ended in another state."}, "notes": ["The moments are spins alone, and a site's is that within a sphere whose radius is about 0.4 of its atom's shortest bond.", "r²SCAN puts the magnetic metals Cr, Fe and Co too low in energy beside many of their compounds, so one that has been made can seem unstable, most of all where that element is among its competing phases.", "Plain r²SCAN's moments in the antiferromagnetic metals that we tested were about right where the measured ones are large, but 1 to 2 μB too high where those are about 2 μB or less. Plain r²SCAN also gives moments, small or large, to many metals that have no magnetic order.", "r²SCAN's large moments on Mn made several metals' volumes over 5% too large in our tests."], "caution": "Some of these results are doubtful; see the notes after them.", "structure": {"cell": {"a": 2.689, "c": 8.54}, "sites": [["Mn", "2d", "1/3", "2/3", 0.1275], ["Fe", "2d", "1/3", "2/3", 0.624]], "relaxed_in": "r²SCAN", "starting_structure": "a calculated one from the Alexandria database"}, "values": {"magnetic_order": "antiferromagnetic", "kind_of_order_is_decided_in_this_method": true, "net_moment_μB_per_formula_unit": 0.0, "site_moments_μB": {"Mn": [3.55, -3.55], "Fe": [3.05, -3.05]}, "list_of_orders": [{"order": "the ground state's order (spins opposed in none of the Fe–Fe pairs at 2.62 Å, none of the Fe–Mn pairs at 2.63 Å, 1/3 of the Mn–Mn pairs at 2.63 Å and none of the Fe–Fe pairs at 2.64 Å)", "energy_meV_per_magnetic_atom": -73}, {"order": "spins opposed in none of the Fe–Fe pairs at 2.62 Å, none of the Fe–Mn pairs at 2.63 Å, 1/3 of the Mn–Mn pairs at 2.63 Å and all of the Fe–Fe pairs at 2.64 Å", "energy_meV_per_magnetic_atom": -17.9}, {"order": "spins opposed in none of the Fe–Fe pairs at 2.62 Å, half of the Fe–Mn pairs at 2.63 Å, 1/3 of the Mn–Mn pairs at 2.63 Å and none of the Fe–Fe pairs at 2.64 Å", "energy_meV_per_magnetic_atom": -17.4}, {"order": "Fe opposed to Mn (spins opposed in none of the Fe–Fe pairs at 2.62 Å, all of the Fe–Mn pairs at 2.63 Å, none of the Mn–Mn pairs at 2.63 Å and none of the Fe–Fe pairs at 2.64 Å)", "energy_meV_per_magnetic_atom": 0}]}, "ground_state": {"method": "r²SCAN", "program": "dft", "energy_above_hull_meV_per_atom": 181}, "notes_on_the_results": {"notes": ["By their coarse meshes of k-points, the list's energies can be several meV off.", "Another structure of this formula, one from the Materials Project in space group P4/mmm, lies 66 meV per atom below the crystal.", "Spins are parallel out to 2.63 Å, and opposed in 1/3 of the Mn–Mn pairs at 2.68 Å and in none of the Fe–Fe pairs at 2.69 Å.", "This is the lowest state found from 23 collinear starts. The list's distances and energies, per Mn or Fe atom, are from rougher runs with fewer k-points, on the structure relaxed from parallel spins. With the two compared states relaxed and with the full k-points, this state lies 86 meV per Mn or Fe atom below the state that parallel spins led to. Some spins of a parallel start turned over by themselves, so there is no relaxed parallel state to compare with. The list leaves out further states, from −8.1 up."]}}